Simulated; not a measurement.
{"formula": "NiCO3", "space_group": "R-3c", "property": "Raman spectrum", "method": {"name": "harmonic modes at Γ, from force constants by displacements in r²SCAN+U, and Raman tensors by perturbation theory in PBEsol, with Placzek's formula for a powder's areas at 532 nm and 300 K, off resonance", "program": "The DFT code, with our own scripts for the modes, their symmetries and their areas", "known_error": "In our tests on 11 magnets with a gap, ten of them with a U, half of 62 measured Raman lines were met within 1.2%, and nine in ten within 3.8%."}, "notes": ["Strongest means of largest area. Widths aren't calculated, and a narrow line may stand taller.", "At third order the DFT code takes a magnet only in a GGA without a U, whose gap is usually far too narrow, and the response may then be several times too large. So the lines' areas, the permittivity and any longitudinal frequency are unsettled, and nothing that rests on them counts as a value.", "Only a few kinds of bond are examined in naming a mode's motion, so it may also stretch others.", "Scattering by magnons is left out.", "The remaining notes are on the crystal's structure and ground state.", "In our tests on oxides of divalent Mn or Ni, the gap in r²SCAN with a U was mostly too narrow, by up to 1.8 eV.", "r²SCAN+U can choose the wrong magnetic order, or give one to a crystal that really has none."], "caution": "Some of these results are doubtful; see the notes after them.", "structure": {"cell": {"a": 4.607, "c": 14.694}, "sites": [["Ni", "6b", 0, 0, 0], ["C", "6a", 0, 0, 0.25], ["O", "18e", 0.2787, 0, 0.25]], "relaxed_in": "r²SCAN+U (U = 2.4 eV on Ni)", "starting_structure": "a measured one from the Crystallography Open Database"}, "values": {"lines_allowed_by_symmetry": 5, "strongest_line_cm-1": null, "strongest_line_percent_of_area": null, "strongest_line_efficiency_1e-9_per_cm_per_sr": null, "total_efficiency_1e-9_per_cm_per_sr": null, "lines": [{"frequency_cm-1": 237, "symmetry": "Eg", "area_percent_of_strongest": null, "kinetic_energy_and_motion": "O 83%, C 17%; shifts CO₃ groups"}, {"frequency_cm-1": 345, "symmetry": "Eg", "area_percent_of_strongest": null, "kinetic_energy_and_motion": "O 98%; turns CO₃ groups"}, {"frequency_cm-1": 739, "symmetry": "Eg", "area_percent_of_strongest": null, "kinetic_energy_and_motion": "O 93%; bends CO₃ groups"}, {"frequency_cm-1": 1100, "symmetry": "A1g", "area_percent_of_strongest": null, "kinetic_energy_and_motion": "O 100%; stretches C–O symmetrically"}, {"frequency_cm-1": 1442, "symmetry": "Eg", "area_percent_of_strongest": null, "kinetic_energy_and_motion": "C 75%, O 25%; stretches C–O antisymmetrically"}], "optical_modes_by_where_symmetry_allows_them": {"Raman": "A1g + 4Eg", "infrared": "3A2u + 5Eu", "neither Raman nor infrared": "2A1u + 3A2g"}, "mean_electronic_permittivity_in_PBEsol": null}, "ground_state": {"method": "r²SCAN+U", "program": "dft", "energy_above_hull_meV_per_atom": 0, "magnetic_order": "antiferromagnetic"}, "notes_on_the_results": {"notes": ["By the unsettled areas, the line of largest area, at 1442 cm⁻¹ and of symmetry Eg, has an efficiency of 751 × 10⁻⁹ per cm and steradian, and 50% of the area of all the lines. Together, they have 1510 × 10⁻⁹ per cm and steradian.", "With a least direct gap of only 1.50 eV in PBEsol, the Raman strengths are rough, and in our test a gap of 1.2 eV gave ZnO the wrong strongest line. They grow fast as a gap narrows, so any error in the gap shows in them, and a laser of 2.33 eV that is near the real gap, or above it, gives other strengths, by resonance.", "A separate calculation of its harmonic spectrum, by frozen waves, found no imaginary mode at its own wavevectors.", "The remaining notes are on the crystal's structure and ground state.", "In rougher runs, whose k-points may differ, another magnetic order lies only 1.8 meV per Ni above the one that is given, and has a gap in r²SCAN+U that is about 0.4 eV narrower."]}, "run_times": {"this_property": ["r²SCAN+U finite-difference Γ-point phonons with their ground state (10 atoms, 100 k-points, spin-polarised): 2.9 min on 16 vCPUs (AMD EPYC).", "PBEsol single point, 3 runs (10 atoms, spin-polarised): from 7 s (100 k-points) to 12 s (448 k-points) on 4 vCPUs (AMD EPYC), summing to 27 s.", "PBEsol DFPT Raman tensors and χ⁽²⁾ with their ground state (10 atoms, 5×5×5 k-mesh, 6×6×6 k-mesh for the field's response in a reduced basis, spin-polarised): 5.2 min on 16 vCPUs (AMD EPYC).", "PBEsol single point with band energies, 2 runs (10 atoms, 448 k-points, spin-polarised): 7 s (bands at 142 k-points) and 8 s (bands at 114 k-points) on 16 vCPUs (AMD EPYC).", "PBEsol single point with band energies (10 atoms, 448 k-points, bands at 97 k-points, spin-polarised): 18 s on 4 vCPUs (AMD EPYC).", "Together these used 2.3 vCPU-hours."]}}